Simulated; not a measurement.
{"formula": "Nb2MoO6", "space_group": "P2/c", "property": "infrared spectrum", "method": {"name": "r²SCAN+U (U = 2.7 eV on Mo), from the harmonic vibrations at Γ and the Born charges, with those charges from Berry phases, and with the electronic permittivity in PBEsol+U (U = 4.38 eV on Mo and 3.5 eV on Nb)", "program": "dft", "known_error": "In our tests of r²SCAN on 200 measured infrared and Raman lines of 41 crystals, half of the frequencies were within 1.6% and nine in ten within 7%, soft ones worst, but no intensity was compared with a measurement; none of those tests was on a magnet."}, "notes": ["By symmetry, the optical modes are 12Ag + 15Bg, seen in Raman spectra alone; and 11Au + 13Bu, seen in infrared spectra alone.", "Only a few kinds of bond are examined in naming a mode's motion, so it may also stretch others.", "The lines are at their harmonic, transverse frequencies. Stability away from Γ wasn't calculated. Intensities are areas, averaged over directions and for a mole of the formula as it's written. A relative one has the largest as 100, and is null where symmetry forbids the line. Brackets give the direction of the field that is absorbed. Only the main shares of the kinetic energy are given.", "The remaining notes are on the crystal's structure and ground state.", "The gap in r²SCAN+U may be too narrow, but a U on Mo or W can also open a gap in a crystal that is really a metal.", "r²SCAN+U can choose the wrong magnetic order, or give one to a crystal that really has none."], "caution": "The crystal's structure or ground state is in some doubt; see the notes after the results.", "values": {"infrared_active_lines": 24, "strongest_line_cm-1": 489, "its_intensity_km_per_mol": 1896, "total_intensity_km_per_mol": 11564, "highest_polar_longitudinal_frequency_cm-1": 733, "lines": [{"frequency_cm-1": 40, "symmetry": "Bg", "relative_intensity": null, "raman_active": true, "kinetic_energy": "Nb 90%"}, {"frequency_cm-1": 80, "symmetry": "Bu (⊥ b)", "relative_intensity": 7, "raman_active": false, "kinetic_energy": "Nb 91%"}, {"frequency_cm-1": 129, "symmetry": "Bg", "relative_intensity": null, "raman_active": true, "kinetic_energy": "Nb 71%, O 18%"}, {"frequency_cm-1": 136, "symmetry": "Bu (⊥ b)", "relative_intensity": 6, "raman_active": false, "kinetic_energy": "Nb 62%, O 38%"}, {"frequency_cm-1": 159, "symmetry": "Ag", "relative_intensity": null, "raman_active": true, "kinetic_energy": "Nb 49%, Mo 44%"}, {"frequency_cm-1": 163, "symmetry": "Bg", "relative_intensity": null, "raman_active": true, "kinetic_energy": "Mo 65%, Nb 26%"}, {"frequency_cm-1": 204, "symmetry": "Bu (⊥ b)", "relative_intensity": 71, "raman_active": false, "kinetic_energy": "O 57%, Nb 36%"}, {"frequency_cm-1": 215, "symmetry": "Bg", "relative_intensity": null, "raman_active": true, "kinetic_energy": "Mo 82%"}, {"frequency_cm-1": 221, "symmetry": "Bu (⊥ b)", "relative_intensity": 0, "raman_active": false, "kinetic_energy": "O 48%, Mo 30%, Nb 22%"}, {"frequency_cm-1": 233, "symmetry": "Bu (⊥ b)", "relative_intensity": 8, "raman_active": false, "kinetic_energy": "Mo 54%, O 39%"}, {"frequency_cm-1": 234, "symmetry": "Ag", "relative_intensity": null, "raman_active": true, "kinetic_energy": "Mo 44%, Nb 41%"}, {"frequency_cm-1": 238, "symmetry": "Au (∥ b)", "relative_intensity": 2, "raman_active": false, "kinetic_energy": "Mo 49%, Nb 34%, O 18%"}, {"frequency_cm-1": 247, "symmetry": "Au (∥ b)", "relative_intensity": 20, "raman_active": false, "kinetic_energy": "Nb 51%, O 43%"}, {"frequency_cm-1": 254, "symmetry": "Bg", "relative_intensity": null, "raman_active": true, "kinetic_energy": "O 73%, Nb 18%"}, {"frequency_cm-1": 257, "symmetry": "Ag", "relative_intensity": null, "raman_active": true, "kinetic_energy": "O 77%, Nb 23%"}, {"frequency_cm-1": 260, "symmetry": "Bg", "relative_intensity": null, "raman_active": true, "kinetic_energy": "O 76%, Nb 21%"}, {"frequency_cm-1": 269, "symmetry": "Bu (⊥ b)", "relative_intensity": 31, "raman_active": false, "kinetic_energy": "O 49%, Mo 35%, Nb 16%"}, {"frequency_cm-1": 288, "symmetry": "Au (∥ b)", "relative_intensity": 12, "raman_active": false, "kinetic_energy": "O 74%, Nb 20%"}, {"frequency_cm-1": 301, "symmetry": "Au (∥ b)", "relative_intensity": 78, "raman_active": false, "kinetic_energy": "O 69%, Nb 18%"}, {"frequency_cm-1": 306, "symmetry": "Bu (⊥ b)", "relative_intensity": 18, "raman_active": false, "kinetic_energy": "O 64%, Mo 19%, Nb 18%"}, {"frequency_cm-1": 307, "symmetry": "Bg", "relative_intensity": null, "raman_active": true, "kinetic_energy": "Nb 51%, O 46%"}, {"frequency_cm-1": 319, "symmetry": "Ag", "relative_intensity": null, "raman_active": true, "kinetic_energy": "Nb 66%, O 34%"}, {"frequency_cm-1": 321, "symmetry": "Bg", "relative_intensity": null, "raman_active": true, "kinetic_energy": "O 57%, Nb 43%"}, {"frequency_cm-1": 349, "symmetry": "Bg", "relative_intensity": null, "raman_active": true, "kinetic_energy": "O 56%, Nb 28%, Mo 15%"}, {"frequency_cm-1": 364, "symmetry": "Bu (⊥ b)", "relative_intensity": 13, "raman_active": false, "kinetic_energy": "O 96%", "motion": "stretches Nb–O"}, {"frequency_cm-1": 364, "symmetry": "Ag", "relative_intensity": null, "raman_active": true, "kinetic_energy": "O 91%"}, {"frequency_cm-1": 379, "symmetry": "Au (∥ b)", "relative_intensity": 6, "raman_active": false, "kinetic_energy": "O 95%"}, {"frequency_cm-1": 386, "symmetry": "Bg", "relative_intensity": null, "raman_active": true, "kinetic_energy": "O 87%", "motion": "stretches Nb–O"}, {"frequency_cm-1": 397, "symmetry": "Ag", "relative_intensity": null, "raman_active": true, "kinetic_energy": "O 98%"}, {"frequency_cm-1": 399, "symmetry": "Bu (⊥ b)", "relative_intensity": 19, "raman_active": false, "kinetic_energy": "O 89%", "motion": "stretches Nb–O"}, {"frequency_cm-1": 409, "symmetry": "Au (∥ b)", "relative_intensity": 36, "raman_active": false, "kinetic_energy": "O 98%", "motion": "stretches Nb–O"}, {"frequency_cm-1": 409, "symmetry": "Bg", "relative_intensity": null, "raman_active": true, "kinetic_energy": "O 97%", "motion": "stretches Nb–O"}, {"frequency_cm-1": 423, "symmetry": "Bu (⊥ b)", "relative_intensity": 17, "raman_active": false, "kinetic_energy": "O 99%", "motion": "stretches Nb–O"}, {"frequency_cm-1": 452, "symmetry": "Au (∥ b)", "relative_intensity": 52, "raman_active": false, "kinetic_energy": "O 96%", "motion": "stretches Nb–O"}, {"frequency_cm-1": 457, "symmetry": "Ag", "relative_intensity": null, "raman_active": true, "kinetic_energy": "O 98%", "motion": "stretches Nb–O"}, {"frequency_cm-1": 465, "symmetry": "Bg", "relative_intensity": null, "raman_active": true, "kinetic_energy": "O 96%", "motion": "stretches Nb–O"}, {"frequency_cm-1": 480, "symmetry": "Ag", "relative_intensity": null, "raman_active": true, "kinetic_energy": "O 97%", "motion": "stretches Nb–O"}, {"frequency_cm-1": 489, "symmetry": "Bu (⊥ b)", "relative_intensity": 100, "raman_active": false, "kinetic_energy": "O 79%, Nb 21%", "motion": "stretches Nb–O"}, {"frequency_cm-1": 509, "symmetry": "Ag", "relative_intensity": null, "raman_active": true, "kinetic_energy": "O 94%", "motion": "stretches Nb–O"}, {"frequency_cm-1": 522, "symmetry": "Au (∥ b)", "relative_intensity": 12, "raman_active": false, "kinetic_energy": "O 98%", "motion": "stretches Nb–O"}, {"frequency_cm-1": 548, "symmetry": "Bu (⊥ b)", "relative_intensity": 41, "raman_active": false, "kinetic_energy": "O 94%", "motion": "stretches Nb–O"}, {"frequency_cm-1": 557, "symmetry": "Bg", "relative_intensity": null, "raman_active": true, "kinetic_energy": "O 91%", "motion": "stretches Nb–O"}, {"frequency_cm-1": 581, "symmetry": "Bg", "relative_intensity": null, "raman_active": true, "kinetic_energy": "O 93%", "motion": "stretches Nb–O"}, {"frequency_cm-1": 597, "symmetry": "Au (∥ b)", "relative_intensity": 27, "raman_active": false, "kinetic_energy": "O 96%", "motion": "stretches Nb–O"}, {"frequency_cm-1": 602, "symmetry": "Ag", "relative_intensity": null, "raman_active": true, "kinetic_energy": "O 97%", "motion": "stretches Nb–O"}, {"frequency_cm-1": 611, "symmetry": "Bu (⊥ b)", "relative_intensity": 31, "raman_active": false, "kinetic_energy": "O 89%", "motion": "stretches Nb–O"}, {"frequency_cm-1": 624, "symmetry": "Bg", "relative_intensity": null, "raman_active": true, "kinetic_energy": "O 92%", "motion": "stretches Nb–O"}, {"frequency_cm-1": 664, "symmetry": "Ag", "relative_intensity": null, "raman_active": true, "kinetic_energy": "O 95%", "motion": "stretches Nb–O"}, {"frequency_cm-1": 678, "symmetry": "Au (∥ b)", "relative_intensity": 0, "raman_active": false, "kinetic_energy": "O 93%", "motion": "stretches Nb–O"}, {"frequency_cm-1": 721, "symmetry": "Ag", "relative_intensity": null, "raman_active": true, "kinetic_energy": "O 98%", "motion": "stretches Nb–O"}, {"frequency_cm-1": 725, "symmetry": "Au (∥ b)", "relative_intensity": 2, "raman_active": false, "kinetic_energy": "O 96%", "motion": "stretches Nb–O"}]}, "structure": {"cell": {"a": 4.603, "b": 9.051, "c": 5.152, "beta": 90.23}, "sites": [["Nb", "2e", 0, 0.0673, 0.25], ["Nb", "2e", 0, 0.4071, 0.25], ["Mo", "2f", 0.5, 0.7454, 0.25], ["O", "4g", 0.229, 0.2511, 0.4075], ["O", "4g", 0.2323, 0.4279, 0.9251], ["O", "4g", 0.2465, 0.0845, 0.9141]], "relaxed_in": "r²SCAN+U (U = 2.7 eV on Mo)", "starting_structure": "a calculated one from the Alexandria database"}, "ground_state": {"method": "r²SCAN+U", "program": "dft", "energy_above_hull_meV_per_atom": 71, "magnetic_order": "antiferromagnetic", "kind_of_order_is_decided_in_this_method": false}, "notes_on_the_results": {"notes": ["HSE06 gave no electronic permittivity. The electrons settled in another magnetic state. So PBEsol stood in for HSE06, with a U of 4.38 eV on Mo and 3.5 eV on Nb. In our tests PBEsol+U's value was 8 to 34% above HSE06's in seven magnets, and 81% in one with a narrow gap, so it doesn't compare well with another crystal's in HSE06.", "The Born charges, as means over directions and each element's atoms, are 5.55 for Nb, 3.82 for Mo and −2.49 for O. A line's dipole needn't follow from the mean Born charges, since their principal values run from 3.19 to 8.95 for Nb and from −4.28 to −0.57 for O.", "The remaining notes are on the crystal's structure and ground state.", "The crystal's relaxation began in space group P-31m with 9 atoms in the primitive cell, and didn't keep that symmetry.", "The lowest calculated mixture of competing phases rests on the fitted energy of Mo, with which that metal's compounds are usually off by 0.1 eV for each of its atoms, and seldom by over 0.3. Alloys and other metal-rich compounds of Mo are left out in r²SCAN+U, and one of them might lower the mixture.", "The magnetic order is undecided, since the lowest states are too close to rank with confidence.", "Against the structure on which the magnetic orders were first compared, the lowest one's relaxation strains the crystal by up to 1.0% and shifts atoms by up to 0.14 Å."]}, "run_times": {"this_property": ["r²SCAN+U finite-difference Γ-point phonons with their ground state (36 atoms, 80 k-points, spin-polarised): 36 min on 16 vCPUs (Intel Xeon).", "r²SCAN+U single point with Berry-phase polarisation, 28 runs (36 atoms, 112 k-points, spin-polarised): 54 s to 4.1 min each on 16 vCPUs (Intel Xeon), summing to 74 min.", "HSE06 single point (36 atoms, 20 k-points, spin-polarised): 2.8 min on 16 vCPUs (Intel Xeon).", "HSE06 DFPT permittivity and Born charges with their ground state (36 atoms, 20 k-points, spin-polarised): 68 min on 32 vCPUs (Intel Xeon).", "PBEsol+U single point (36 atoms, 24 k-points, spin-polarised): 25 s on 4 vCPUs (AMD EPYC).", "PBEsol+U single point (36 atoms, 80 k-points, spin-polarised): 25 s on 16 vCPUs (Intel Xeon).", "PBEsol+U single point with band energies, 3 runs (36 atoms, 80 k-points, spin-polarised): from 50 s (bands at 15 k-points) to 1.9 min (bands at 119 k-points) on 16 vCPUs (Intel Xeon), summing to 4.0 min.", "PBEsol+U DFPT permittivity and Born charges with their ground state (36 atoms, 48 k-points, further k-points of its own for the field's response, spin-polarised): 5.5 min on 16 vCPUs (Intel Xeon).", "Together these used 69 vCPU-hours."]}}